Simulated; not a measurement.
{"formula": "CoV3O8", "space_group": "P1", "property": "relaxed structure and formation energy", "method": {"name": "r²SCAN+U (U = 2.3 eV on Co and 1 eV on V)", "program": "dft", "known_error": "On oxides and halides with a U in our tests, it missed measured formation enthalpies by 0.03 eV per atom and volumes by 1% on average. Its competing phases and elements may have used any of our builds. Put on one zero, their energies agreed within 0.13 meV per atom in nine of ten, but about one magnetic run in fifty ended in another state."}, "notes": ["A learned potential took the relaxation's first steps, and DFT finished it. No distortion of lower symmetry was looked for, except any that an order of spins or orbitals brings, so the crystal may be unstable against one.", "The hull is built from a list of measured and predicted phases of these elements, in the same method. Most of those were relaxed by a learned potential and then loosely by DFT, which in a few left the potential's cell as it was.", "The energies of the metals with a U, and of O₂, F₂ and Cl₂, each have a shift that is fitted to measured formation enthalpies.", "A label such as V1 counts that element's sites, in the structure's order.", "The formation energy is relative to Co's fitted energy, V's fitted energy and O₂'s fitted energy.", "In our tests on oxides, the gap in r²SCAN with a U missed measured ones by 0.5 eV on average, and was about as often too wide as too narrow.", "r²SCAN+U can choose the wrong magnetic order, or give one to a crystal that really has none."], "caution": "Some of these results are doubtful; see the notes after them.", "structure": {"cell": {"a": 3.752, "b": 6.313, "c": 6.374, "alpha": 74.2, "beta": 89.79, "gamma": 72.73}, "sites": [["Co", "1a", 0, 0, 0], ["V", "1a", 0.5881, 0.8123, 0.4056], ["V", "1a", 0.758, 0.5973, 0.9858], ["V", "1a", 0.8884, 0.2028, 0.4177], ["O", "1a", 0.0497, 0.8905, 0.359], ["O", "1a", 0.1785, 0.6367, 0.9848], ["O", "1a", 0.4254, 0.1383, 0.3836], ["O", "1a", 0.5544, 0.8855, 0.0694], ["O", "1a", 0.6511, 0.6896, 0.686], ["O", "1a", 0.7465, 0.5054, 0.338], ["O", "1a", 0.8521, 0.307, 0.0508], ["O", "1a", 0.9255, 0.133, 0.6816]], "relaxed_in": "r²SCAN+U (U = 2.3 eV on Co and 1 eV on V)", "before_relaxation": {"source": "a calculated one from the Alexandria database", "space_group": "Cm", "cell": {"a": 12.279, "b": 3.748, "c": 6.513, "beta": 106.79}, "sites": [["Co", "2a", 0, 0, 0], ["V", "2a", 0.1003, 0, 0.578], ["V", "2a", 0.2983, 0, 0.0169], ["V", "2a", 0.4036, 0, 0.5969], ["O", "2a", 0.0661, 0, 0.3129], ["O", "2a", 0.1521, 0, 0.9458], ["O", "2a", 0.2513, 0, 0.6582], ["O", "2a", 0.3403, 0, 0.3104], ["O", "2a", 0.4432, 0, 0.924], ["O", "2a", 0.5672, 0, 0.612], ["O", "2a", 0.8221, 0, 0.0111], ["O", "2a", 0.9448, 0, 0.638]]}}, "values": {"formation_energy_eV_per_atom": -2.169, "energy_above_hull_meV_per_atom": 46, "band_gap_eV": 0.86, "gap_is_direct": false, "least_direct_gap_eV": 0.9, "density_g_per_cm3": 4.08, "volume_Å3_per_atom": 11.52, "magnetic_order": "ferrimagnetic", "kind_of_order_is_decided_in_this_method": null, "net_moment_μB_per_formula_unit": 1.0, "dimensions_of_bonding": 3, "is_polar": true, "nearest_neighbours_Å": {"V–O": 1.61, "Co–O": 1.96}, "neighbours": {"Co": "6 O at 1.96 to 2.22 Å [CoO₆ octahedron, uneven bonds, angles 74 to 105°]", "V1 and V3": "6 O at 1.61 to 2.24 Å [VO₆ octahedron, uneven bonds, angles 73 to 104°]", "V2": "6 O at 1.67 to 2.16 Å [VO₆ octahedron, uneven bonds, angles 72 to 104°]", "O1": "3 V (2 at 1.94 and 1 at 2.02 Å) and 1 Co at 2.19 Å", "O2": "2 V at 1.67 and 2.11 Å and 1 Co at 2.22 Å", "O3": "3 V (1 at 1.92, 1 at 1.93 and 1 at 1.96 Å)", "O4": "2 V at 1.97 and 2.06 Å and 2 Co at 2.00 and 2.01 Å", "O5": "2 V at 1.73 and 1.85 Å (170° apart)", "O6": "3 V (1 at 1.75, 1 at 2.02 and 1 at 2.16 Å)", "O7": "2 V at 1.69 and 2.24 Å and 1 Co at 1.97 Å", "O8": "1 V at 1.61 Å and 1 Co at 1.96 Å (V–O–Co 171°)"}, "shortest_distances_of_other_pairs_Å": {"Co–V": 2.97, "V–V": 3.02, "Co–Co": 3.75}, "lowest_mixture_of_other_formulas": [{"formula": "CoV2O6", "space_group": "C2/m", "share_of_atoms": 0.75, "formation_energy_eV_per_atom": -2.125, "structure_is_from": "the Materials Project"}, {"formula": "VO2", "space_group": "P2_1/c", "share_of_atoms": 0.25, "formation_energy_eV_per_atom": -2.465, "structure_is_from": "our own calculations"}], "energy_above_that_mixture_meV_per_atom": 41}, "notes_on_the_results": {"notes": ["The crystal's relaxation began in space group Cm with 12 atoms in the primitive cell, and didn't keep that symmetry.", "Through its 6 O, Co shares edges with 5 V, and corners with 2 Co (Co–O–Co 139°) and 2 V. Through its 6 O, V1 shares edges with 2 Co and 3 V, and corners with 4 V (V–O–V 151 to 170°). Through its 6 O, V2 shares edges with 2 Co and 2 V, and corners with 1 Co and 3 V (V–O–V 165 to 170°). Through its 6 O, V3 shares edges with 1 Co and 3 V, and corners with 1 Co and 3 V (V–O–V 150 to 152°).", "The crystal lies 46 meV per atom above another structure of this formula, one from the Materials Project in space group Iba2. That structure has a formation energy of −2.216 eV per atom and 12.3 Å³ per atom, and is listed with 48 atoms in its primitive cell. On its own mesh of k-points, that structure's gap is 1.7 eV in r²SCAN+U (a full calculation may find another magnetic order, and a gap that differs by about 1 eV).", "The CoV₂O₆ in the mixture lies 2 meV per atom below a measured form, which is in space group P-1 (COD 2002873).", "Occupations of the d shells' natural orbitals, out of 1 for each spin, with U = 2.3 eV on Co and 1 eV on V: Co, majority 0.99 × 4, 0.98 and minority 0.98, 0.97, 0.14, 0.11, 0.08; V3, majority 0.38, 0.34, 0.33, 0.32, 0.30 and minority 0.36, 0.34, 0.31, 0.29, 0.21; V2, majority 0.38, 0.34, 0.32, 0.29, 0.27 and minority 0.37, 0.33, 0.31, 0.28, 0.26; V1, majority 0.93, 0.35, 0.29, 0.27, 0.24 and minority 0.30, 0.27, 0.20, 0.19, 0.10.", "The electrons with a U may settle in several states, and this is the lowest that a search found in this cell.", "Both edges of the gap belong to the majority spin. Its gap is called direct or indirect in the zone of the magnetic cell, which is twice as large as the crystal's primitive cell and folds its bands.", "The search for the ground state also went on from the structure and moments of another calculation of this crystal, which had ended lower than its usual starts, and whose times aren't counted here.", "An antiferromagnet with a longer period may be lower."]}, "run_times": {"relaxation_and_ground_state": ["The learned potential PET-OMat, first guess at the structure, which DFT may not use (12 atoms): 11 s on 4 vCPUs (AMD EPYC).", "r²SCAN+U single point, 11 runs: from 14 s (12 atoms, 128 k-points, light settings) to 36 s (12 atoms, 72 k-points, spin-polarised) on 4 vCPUs, summing to 4.2 min.", "r²SCAN+U single point, 39 runs (spin-polarised): from 12 s (12 atoms, 240 k-points, light settings) to 78 s (48 atoms, 60 k-points, light settings) on 16 vCPUs, summing to 17 min.", "r²SCAN+U search for the lowest filling of the orbitals, 4 runs (spin-polarised, light settings): from 36 s (24 atoms, 12 k-points) to 61 s (12 atoms, 16 k-points) on 4 vCPUs (Intel Xeon), summing to 3.4 min.", "r²SCAN+U search for the lowest filling of the orbitals (24 atoms, 8 k-points, spin-polarised, light settings): 43 s on 16 vCPUs (Intel Xeon).", "r²SCAN+U relaxation, 9 runs: from 16 s (12 atoms, 128 k-points, 9 steps) to 2.0 min (24 atoms, 80 k-points, spin-polarised, 11 steps) on 16 vCPUs, summing to 6.5 min.", "r²SCAN+U single point, 25 runs (spin-polarised): from 15 s (24 atoms, 3×3×3 k-mesh, light settings) to 1.8 min (24 atoms, 150 k-points) on 16 vCPUs (Intel Xeon), summing to 14 min.", "r²SCAN+U single point, 2 runs (12 atoms): 20 s (128 k-points, light settings) and 61 s (72 k-points, spin-polarised) on 4 vCPUs (Intel Xeon).", "r²SCAN+U relaxation, 5 runs (spin-polarised): from 43 s (24 atoms, 64 k-points, 6 steps) to 2.0 min (24 atoms, 64 k-points, 8 steps) on 16 vCPUs (Intel Xeon), summing to 6.1 min.", "r²SCAN+U relaxation, 2 runs (12 atoms): 99 s (128 k-points, 9 steps) and 2.8 min (300 k-points, 7 steps) on 4 vCPUs (Intel Xeon).", "r²SCAN+U single point with band energies, 2 runs (24 atoms, 150 k-points, spin-polarised): 1.7 min (bands at 53 k-points) and 3.0 min (bands at 280 k-points) on 16 vCPUs (Intel Xeon).", "Together these used 14 vCPU-hours."]}}